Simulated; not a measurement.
{"subject": "Diffusion of Mo in place of Ni, with one Ni vacancy, along the (011) twin boundary of NiSi (MnP type)", "series": ["Vacancies, alone or with a guest, diffusing along the (011) twin boundary of NiSi (MnP type), in which the moving element changes", "Diffusion of Mo in place of Ni, with one Ni vacancy, along grain boundaries of NiSi (MnP type), in which the boundary changes"], "method": "Plane-wave PAW r²SCAN, at a cutoff of 480 eV, with no spin–orbit coupling, zero-point energy, tunnelling or entropy. The periodic cell has 160 sites and one defect, 8.3 Å from its images. Its size is fixed, as are the atoms at its second boundary, 14.4 Å away. The perfect crystal's cell has 96 sites, and meshes that are about as dense. A learned potential proposed the defect's forms and the hops between them, some of several atoms at once, within about 4.5 Å of the boundary. An optimiser of ours then relaxed on r²SCAN's forces the forms that might be lowest, and the forms and saddles of the lowest routes, aiming at 0.03 eV/Å, on 6 k-points and with a Gaussian smearing of 0.25 eV. Those runs had no spin. It passed by those of the host's hops that the potential, corrected by the case's DFT results, put about 0.3 eV or more under their route's top. Hops in which atoms pass from site to site in a ring round the cell, or that take an antisite about half its width from the rest of the defect, were left out. Each relaxed hop was traced from end to end, in steps that move no atom by more than about 1 Å, so a short one may have no points but its ends and its top. No frequencies were calculated. Each energy is a single point on 31 k-points, with a search for lower electronic states, extrapolated from a smearing of 0.15 eV. There the program solves a few k-points and interpolates to the rest, and the search's trials take a coarser mesh. The other methods are such single points on r²SCAN's deciding structures, on 31 k-points, scaled to their own volume of NiSi: PBEsol (360 eV, lengths × 0.9978) and RPBE (360 eV, lengths × 1.0162). Lengths, charges and moments are r²SCAN's. A route is a chain of hops that carries Mo on without end, at least partly along the named direction, and its migration barrier is its highest point over that defect's lowest form. A guest and its vacancy or extra atom travel together, within about half the cell's width, so routes on which they part are left out. Of the host's atoms only Ni was sent from site to site, so forms and routes with antisites weren't sought, though any that turned up count. They could raise or lower the barrier. Each migration barrier counts from the lowest state in its own cell, so where the boundary binds the mover it can have a higher one than the crystal and still carry more.", "known_errors": "In random cases without a gap, a second search, twice as hard and on another potential, changed the easiest direction's value by 0.03 eV on average (2% of the mean value), and by over 0.1 eV in 4 of 32, and the other direction's by 0.02 eV on average (1% of the mean value), and by over 0.1 eV in 3 of 32. In tests, mostly of metals' grain boundaries, a new search in a cell of about twice the area changed the easiest direction's value by 0.15 eV on average (8% of the mean value), and by over 0.1 eV in 7 of 12, and the other direction's by 0.13 eV on average (6% of the mean value), and by over 0.1 eV in 3 of 11. One ordered boundary or interface at 0 K isn't a real one, which is more disordered and has many routes. ", "lab_check": "Too few measurements could be compared to pass or fail our migration barriers in conducting compounds. The mean error of r²SCAN was 1.56 eV for 3 loosely measured activation energies of guests in films of TiN (205% of their size, with all of ours too high). Such measurements disagree widely, and a film may have open gaps between its grains.", "clean_boundary": {"method": "r²SCAN", "crystal": "MnP type", "disorientation_deg": 62.13, "energy_J_m2": 0.279, "excess_volume_A": 0.04, "work_of_separation_J_m2": 3.16, "roomiest_hole_radius_A": 1.95, "roomiest_hole_radius_in_the_bulk_A": 1.93, "repeat_in_coincidence_cells": 1, "found_by": "A search of 854 trials on interatomic potentials, ranked by the learned PET-MAD, varied the grains' slide, the boundary's number of atoms and its repeat, at the crystal's composition. r²SCAN relaxed the lowest candidates, and this is the lowest of those that ended soundly, or the simplest that ties with it."}, "doubts": ["Some of these results are doubtful; see the notes after them."], "in_the_perfect_crystal": [{"defect": "Mo in place of Ni, with one Ni vacancy", "searched": {"PET-MAD": {"starts": 44, "forms": 30, "paths": 76}, "r²SCAN": {"forms": 13, "paths": 2, "further_tops_looked_at": 3}}, "forms": [{"form": "A", "Mo": {"neighbours_A": {"Si": [2.36, 2.42, 2.44, 2.46, 2.48, 2.51], "Ni": [2.67, 2.74, 2.79]}, "next_atom_beyond_those_A": 3.02, "Voronoi_volume_A3": 13.3, "from_the_nearest_Ni_site_A": 0.24, "Bader_charge_e": 0.13}, "emptiest_Ni_site_before_it_was_emptied": {"neighbours_A": {"Si": [2.26, 2.31, 2.31, 2.36, 2.39, 2.39], "Ni": [2.64, 2.64, 2.69, 2.69]}, "next_atom_beyond_those_A": 3.34, "Voronoi_volume_A3": 11.5}, "nearest_atom_to_that_site_now_A": 2.05, "Mo_to_that_A": 2.47, "over_the_lowest_form_eV": {"r²SCAN": 0.0}}, {"form": "B", "Mo": {"neighbours_A": {"Si": [2.35, 2.45, 2.45, 2.47, 2.47, 2.49], "Ni": [2.67, 2.69, 2.71, 2.8]}, "next_atom_beyond_those_A": 3.17, "Voronoi_volume_A3": 12.8, "from_the_nearest_Ni_site_A": 0.19, "Bader_charge_e": 0.18}, "emptiest_Ni_site_before_it_was_emptied": {"neighbours_A": {"Si": [2.26, 2.31, 2.31, 2.36, 2.39, 2.39], "Ni": [2.64, 2.64, 2.69, 2.69]}, "next_atom_beyond_those_A": 3.34, "Voronoi_volume_A3": 11.5}, "nearest_atom_to_that_site_now_A": 2.08, "Mo_to_that_A": 3.91, "over_the_lowest_form_eV": {"r²SCAN": 0.04}}, {"form": "C", "Mo": {"neighbours_A": {"Si": [2.35, 2.44, 2.45, 2.46, 2.47, 2.52], "Ni": [2.69, 2.72, 2.73, 2.76]}, "next_atom_beyond_those_A": 3.18, "Voronoi_volume_A3": 12.9, "from_the_nearest_Ni_site_A": 0.13, "Bader_charge_e": 0.17}, "emptiest_Ni_site_before_it_was_emptied": {"neighbours_A": {"Si": [2.26, 2.31, 2.31, 2.36, 2.39, 2.39], "Ni": [2.64, 2.64, 2.69, 2.69]}, "next_atom_beyond_those_A": 3.34, "Voronoi_volume_A3": 11.5}, "nearest_atom_to_that_site_now_A": 2.02, "Mo_to_that_A": 4.27, "over_the_lowest_form_eV": {"r²SCAN": 0.07}}, {"form": "D", "Mo": {"neighbours_A": {"Si": [2.41, 2.43, 2.43, 2.48, 2.48, 2.56, 2.72], "Ni": [2.8, 2.82, 2.94]}, "next_atom_beyond_those_A": 3.26, "Voronoi_volume_A3": 14.1, "from_the_nearest_Ni_site_A": 0.32, "Bader_charge_e": 0.19}, "emptiest_Ni_site_before_it_was_emptied": {"neighbours_A": {"Si": [2.26, 2.31, 2.31, 2.36, 2.39, 2.39], "Ni": [2.64, 2.64, 2.69, 2.69]}, "next_atom_beyond_those_A": 3.34, "Voronoi_volume_A3": 11.5}, "nearest_atom_to_that_site_now_A": 2.12, "Mo_to_that_A": 2.44, "host_atoms_well_off_their_sites": 1, "over_the_lowest_form_eV": {"r²SCAN": 1.51}}], "main_hops": [{"hop": 1, "between_forms": ["A", "A"], "atoms_that_move_A": [["Mo", 2.26]], "Mo_at_the_top": {"neighbours_A": {"Si": [2.33, 2.33]}, "next_atom_beyond_those_A": 2.58, "Voronoi_volume_A3": 15.3, "Bader_charge_e": 0.27}, "top_over_its_two_ends_eV": {"r²SCAN": [2.02, 2.02]}, "top_over_the_lowest_form_eV": {"r²SCAN": 2.02}}, {"hop": 2, "between_forms": ["A", "D"], "atoms_that_move_A": [["Ni", 2.12]], "Ni_at_the_top": {"neighbours_A": {"Si": [2.08, 2.13, 2.18]}, "next_atom_beyond_those_A": 2.43, "Voronoi_volume_A3": 12.5, "Bader_charge_e": -0.79}, "top_over_its_two_ends_eV": {"r²SCAN": [2.09, 0.58]}, "top_over_the_lowest_form_eV": {"r²SCAN": 2.09}}], "lowest_route_in_any_direction": {"hops_in_a_repeat": 6, "repeat_A": 3.35, "highest_hop": 2, "migration_barrier_eV": {"r²SCAN": 2.09, "PBEsol": 2.11, "RPBE": 1.9}}}], "at_the_boundary": [{"defect": "Mo in place of Ni, with one Ni vacancy", "searched": {"PET-MAD": {"starts": 83, "forms": 159, "paths": 884}, "r²SCAN": {"forms": 43, "paths": 25, "further_tops_looked_at": 79}}, "forms": [{"form": "A", "Mo": {"height_A": 0.0, "neighbours_A": {"Si": [2.41, 2.42, 2.45, 2.45, 2.55, 2.55], "Ni": [2.74, 2.74, 2.84, 2.84]}, "next_atom_beyond_those_A": 3.39, "Voronoi_volume_A3": 13.7, "from_the_nearest_Ni_site_A": 0.16, "Bader_charge_e": 0.21}, "emptiest_Ni_site_before_it_was_emptied": {"height_A": 0.0, "neighbours_A": {"Si": [2.24, 2.24, 2.31, 2.31, 2.36, 2.36], "Ni": [2.6, 2.64, 2.64]}, "next_atom_beyond_those_A": 3.07, "Voronoi_volume_A3": 11.2}, "nearest_atom_to_that_site_now_A": 1.93, "Mo_to_that_A": 2.45, "over_the_lowest_form_eV": {"r²SCAN": 0.0}}, {"form": "B", "Mo": {"height_A": 3.19, "neighbours_A": {"Si": [2.42, 2.42, 2.45, 2.46, 2.49, 2.52], "Ni": [2.7, 2.74, 2.77, 2.89, 2.95]}, "next_atom_beyond_those_A": 3.3, "Voronoi_volume_A3": 13.2, "from_the_nearest_Ni_site_A": 0.75, "Bader_charge_e": 0.23}, "emptiest_Ni_site_before_it_was_emptied": {"height_A": 3.07, "neighbours_A": {"Si": [2.26, 2.29, 2.33, 2.34, 2.38, 2.38], "Ni": [2.62, 2.66, 2.7, 2.73]}, "next_atom_beyond_those_A": 3.32, "Voronoi_volume_A3": 11.5}, "nearest_atom_to_that_site_now_A": 1.34, "Mo_to_that_A": 3.64, "host_atoms_well_off_their_sites": 1, "over_the_lowest_form_eV": {"r²SCAN": 0.03}}, {"form": "C", "Mo": {"height_A": 2.56, "neighbours_A": {"Si": [2.33, 2.43, 2.46, 2.49, 2.5, 2.54], "Ni": [2.71, 2.72, 2.78, 2.85, 2.97]}, "next_atom_beyond_those_A": 3.27, "Voronoi_volume_A3": 13.0, "from_the_nearest_Ni_site_A": 0.22, "Bader_charge_e": 0.21}, "emptiest_Ni_site_before_it_was_emptied": {"height_A": 2.69, "neighbours_A": {"Si": [2.22, 2.3, 2.33, 2.36, 2.38, 2.38], "Ni": [2.62, 2.66, 2.73]}, "next_atom_beyond_those_A": 2.91, "Voronoi_volume_A3": 11.6}, "nearest_atom_to_that_site_now_A": 2.04, "Mo_to_that_A": 3.91, "over_the_lowest_form_eV": {"r²SCAN": 0.09}}, {"form": "D", "Mo": {"height_A": 3.14, "neighbours_A": {"Si": [2.34, 2.42, 2.42, 2.46, 2.47, 2.47], "Ni": [2.68, 2.78, 2.78, 2.87, 2.93]}, "next_atom_beyond_those_A": 3.33, "Voronoi_volume_A3": 12.8, "from_the_nearest_Ni_site_A": 0.53, "Bader_charge_e": 0.15}, "emptiest_Ni_site_before_it_was_emptied": {"height_A": 2.69, "neighbours_A": {"Si": [2.22, 2.3, 2.33, 2.36, 2.38, 2.38], "Ni": [2.62, 2.66, 2.73]}, "next_atom_beyond_those_A": 2.91, "Voronoi_volume_A3": 11.6}, "nearest_atom_to_that_site_now_A": 1.88, "Mo_to_that_A": 3.26, "over_the_lowest_form_eV": {"r²SCAN": 0.23}}, {"form": "E", "Mo": {"height_A": 2.59, "neighbours_A": {"Si": [2.33, 2.42, 2.44, 2.45, 2.47, 2.49]}, "next_atom_beyond_those_A": 2.75, "Voronoi_volume_A3": 13.4, "from_the_nearest_Ni_site_A": 0.28, "Bader_charge_e": 0.11}, "emptiest_Ni_site_before_it_was_emptied": {"height_A": 3.07, "neighbours_A": {"Si": [2.26, 2.29, 2.33, 2.34, 2.38, 2.38], "Ni": [2.62, 2.66, 2.7, 2.73]}, "next_atom_beyond_those_A": 3.32, "Voronoi_volume_A3": 11.5}, "nearest_atom_to_that_site_now_A": 2.11, "Mo_to_that_A": 2.48, "over_the_lowest_form_eV": {"r²SCAN": 0.39}}, {"form": "F", "Mo": {"height_A": 3.12, "neighbours_A": {"Si": [2.36, 2.39, 2.43, 2.45, 2.48, 2.5], "Ni": [2.67, 2.77, 2.77]}, "next_atom_beyond_those_A": 3.08, "Voronoi_volume_A3": 13.3, "from_the_nearest_Ni_site_A": 0.21, "Bader_charge_e": 0.11}, "emptiest_Ni_site_before_it_was_emptied": {"height_A": 2.69, "neighbours_A": {"Si": [2.22, 2.3, 2.33, 2.36, 2.38, 2.38], "Ni": [2.62, 2.66, 2.73]}, "next_atom_beyond_those_A": 2.91, "Voronoi_volume_A3": 11.6}, "nearest_atom_to_that_site_now_A": 2.07, "Mo_to_that_A": 2.53, "over_the_lowest_form_eV": {"r²SCAN": 0.49}}, {"form": "G", "Mo": {"height_A": 3.15, "neighbours_A": {"Si": [2.35, 2.35, 2.42, 2.45, 2.45, 2.52], "Ni": [2.73, 2.79, 2.86, 2.95]}, "next_atom_beyond_those_A": 3.27, "Voronoi_volume_A3": 13.1, "from_the_nearest_Ni_site_A": 0.41, "Bader_charge_e": 0.05}, "emptiest_Ni_site_before_it_was_emptied": {"height_A": 2.69, "neighbours_A": {"Si": [2.22, 2.3, 2.33, 2.36, 2.38, 2.38], "Ni": [2.62, 2.66, 2.73]}, "next_atom_beyond_those_A": 2.91, "Voronoi_volume_A3": 11.6}, "nearest_atom_to_that_site_now_A": 1.8, "Mo_to_that_A": 2.63, "over_the_lowest_form_eV": {"r²SCAN": 0.72}}], "main_hops": [{"hop": 1, "between_forms": ["E", "F"], "atoms_that_move_A": [["Mo", 2.29]], "Mo_at_the_top": {"height_A": 2.6, "neighbours_A": {"Si": [2.3, 2.4, 2.42, 2.63, 2.84, 2.88], "Ni": [2.65, 2.8, 2.93]}, "next_atom_beyond_those_A": 3.08, "Voronoi_volume_A3": 14.5, "Bader_charge_e": 0.2}, "top_over_its_two_ends_eV": {"r²SCAN": [1.83, 1.73]}, "top_over_the_lowest_form_eV": {"r²SCAN": 2.22}}, {"hop": 2, "between_forms": ["one that isn't listed", "one that isn't listed"], "atoms_that_move_A": [["Ni", 2.96]], "Ni_at_the_top": {"height_A": 1.64, "neighbours_A": {"Si": [2.11, 2.21, 2.3, 2.48], "Ni": [2.44]}, "next_atom_beyond_those_A": 2.83, "Voronoi_volume_A3": 13.8, "Bader_charge_e": -0.45}, "top_over_the_lowest_form_eV": {"r²SCAN": 2.34}}, {"hop": 3, "between_forms": ["one that isn't listed", "one that isn't listed"], "atoms_that_move_A": [["Ni", 2.73]], "Ni_at_the_top": {"height_A": 2.43, "neighbours_A": {"Si": [2.12, 2.23, 2.28, 2.36]}, "next_atom_beyond_those_A": 2.69, "Voronoi_volume_A3": 13.5, "Bader_charge_e": -0.47}, "top_over_the_lowest_form_eV": {"r²SCAN": 2.38}}, {"hop": 4, "between_forms": ["D", "G"], "atoms_that_move_A": [["Ni", 3.81]], "Ni_at_the_top": {"height_A": 2.14, "neighbours_A": {"Si": [2.14, 2.17, 2.22, 2.31], "Ni": [2.35, 2.41], "Mo": [2.65]}, "next_atom_beyond_those_A": 2.97, "Voronoi_volume_A3": 12.4, "Bader_charge_e": -0.64}, "top_over_its_two_ends_eV": {"r²SCAN": [2.16, 1.68]}, "top_over_the_lowest_form_eV": {"r²SCAN": 2.39}}], "lowest_route_along_[100]": {"hops_in_a_repeat": 48, "repeat_A": {"[100]": 5.11, "[01-1]": 6.5}, "highest_hop": 4, "migration_barrier_eV": {"r²SCAN": 2.39, "PBEsol": 2.42, "RPBE": 2.19}}, "lowest_route_along_[01-1]": {"hops_in_a_repeat": 48, "repeat_A": {"[100]": 5.11, "[01-1]": 6.5}, "highest_hop": 4, "migration_barrier_eV": {"r²SCAN": 2.39, "PBEsol": 2.42, "RPBE": 2.19}}}], "result": {"in the perfect crystal": {"migration_barrier_eV": {"r²SCAN": 2.09, "PBEsol": 2.11, "RPBE": 1.9}}, "along [100]": {"migration_barrier_eV": {"r²SCAN": 2.39, "PBEsol": 2.42, "RPBE": 2.19}}, "along [01-1]": {"migration_barrier_eV": {"r²SCAN": 2.39, "PBEsol": 2.42, "RPBE": 2.19}}, "segregation_energy_eV_negative_if_bound": {"r²SCAN": -0.47, "PBEsol": -0.51, "RPBE": -0.43}, "easiest_top_over_the_lowest_state_in_the_perfect_crystal_eV": {"r²SCAN": 1.93, "PBEsol": 1.92, "RPBE": 1.76}, "easiest_direction_less_the_perfect_crystal_eV": {"r²SCAN": 0.3, "PBEsol": 0.32, "RPBE": 0.28}, "agreement": "The methods agree on the sign. In r²SCAN, PBEsol and RPBE the migration barrier is higher along the boundary. They span 0.04 eV, or 12% of the largest.", "with_the_segregation_energy_counted": {"about": "That difference plus the segregation energy is the change in the activation energy of the flux that this defect carries, while it's dilute and in equilibrium with the perfect crystal. A strongly bound one soon fills its sites, and then gains less. Another defect may carry more.", "easiest_direction_less_the_perfect_crystal_eV": {"r²SCAN": -0.17, "PBEsol": -0.19, "RPBE": -0.14}, "agreement": "The methods agree on the sign. In r²SCAN, PBEsol and RPBE that flux has a lower activation energy along the boundary. They span 0.05 eV, or 26% of the largest."}, "log10_rates": {"about": "The common logarithm of (kT/h) exp(−E/kT), per second, with that migration barrier as E. The prefactor is assumed, and entropies and correlation are left out, so it may be off by a few powers of ten. It's for a defect that is already there.", "at_100_C": {"easiest direction": {"r²SCAN": -19.4, "PBEsol": -19.8, "RPBE": -16.7, "spread": 3.1}, "perfect crystal": {"r²SCAN": -15.3, "PBEsol": -15.6, "RPBE": -12.8, "spread": 2.8}}, "at_400_C": {"easiest direction": {"r²SCAN": -4.7, "PBEsol": -5.0, "RPBE": -3.2, "spread": 1.8}, "perfect crystal": {"r²SCAN": -2.5, "PBEsol": -2.7, "RPBE": -1.1, "spread": 1.6}}}}, "structures": {"of": "Mo in place of Ni, with one Ni vacancy, at the boundary, relaxed in r²SCAN", "cell_A": [[5.111, 6.4961, 0.0], [-5.111, 6.4961, 0.0], [0.0, 0.0, 28.746]], "boundary_at_z_A": 14.37, "symbols": "Si Si Si Si Si Si Si Si Si Si Si Si Si Si Si Si Ni Ni Ni Ni Ni Ni Ni Ni Si Si Si Si Si Si Si Si Si Si Si Si Si Si Si Si Si Si Si Si Si Si Si Si Si Si Si Si Si Si Si Si Si Si Si Si Si Si Si Si Si Si Si Si Si Si Si Si Si Si Si Si Si Si Si Si Si Si Si Si Si Si Si Si Ni Ni Ni Ni Ni Ni Ni Ni Ni Ni Ni Ni Ni Ni Ni Ni Ni Ni Ni Ni Ni Ni Ni Ni Ni Ni Ni Ni Ni Ni Ni Ni Ni Ni Ni Ni Ni Ni Ni Ni Ni Ni Ni Ni Ni Ni Ni Ni Ni Ni Ni Ni Ni Ni Ni Ni Ni Ni Ni Ni Ni Ni Ni Ni Ni Ni Ni Ni Ni Ni Mo", "lowest_form_A": [[4.71, 0.76, 0.95], [0.4, 4.01, 0.95], [2.26, 5.54, 1.96], [2.85, 2.29, 1.96], [4.82, 2.29, 26.79], [0.29, 5.54, 26.79], [2.96, 0.76, 27.8], [2.15, 4.01, 27.8], [4.71, 7.26, 0.95], [0.4, 10.51, 0.95], [2.26, 12.04, 1.96], [2.85, 8.79, 1.96], [4.82, 8.79, 26.79], [0.29, 12.04, 26.79], [2.96, 7.26, 27.8], [2.15, 10.51, 27.8], [1.28, 5.98, 0.0], [3.83, 2.73, 0.0], [3.83, 5.33, 0.0], [1.28, 2.09, 0.0], [1.28, 12.48, 0.0], [3.83, 9.23, 0.0], [3.83, 11.83, 0.0], [1.28, 8.58, 0.0], [0.35, 5.59, 3.85], [4.77, 2.34, 3.85], [2.93, 4.0, 4.8], [2.2, 0.75, 4.8], [4.77, 4.06, 6.71], [0.38, 0.8, 6.72], [2.94, 5.69, 7.68], [2.21, 2.43, 7.69], [4.77, 5.74, 9.6], [0.39, 2.5, 9.61], [2.21, 4.13, 10.53], [2.93, 0.88, 10.56], [0.32, 4.13, 12.74], [4.87, 0.95, 12.39], [2.15, 5.62, 13.49], [3.06, 2.57, 13.33], [0.4, 5.62, 15.26], [4.73, 2.47, 15.32], [2.88, 0.97, 16.32], [2.23, 4.13, 16.01], [4.74, 0.9, 18.2], [0.34, 4.14, 18.21], [2.16, 2.5, 19.14], [2.88, 5.73, 19.1], [0.35, 2.43, 21.05], [4.72, 5.69, 21.06], [2.17, 0.8, 22.03], [2.9, 4.06, 22.03], [0.36, 0.75, 23.95], [4.73, 3.99, 23.95], [2.89, 2.34, 24.9], [2.2, 5.59, 24.9], [0.35, 12.09, 3.85], [4.77, 8.84, 3.85], [2.94, 10.49, 4.8], [2.2, 7.24, 4.8], [4.76, 10.55, 6.72], [0.37, 7.31, 6.71], [2.95, 12.19, 7.69], [2.22, 8.94, 7.67], [4.79, 12.22, 9.64], [0.42, 9.01, 9.56], [2.25, 10.68, 10.55], [2.93, 7.39, 10.55], [0.32, 10.68, 12.39], [4.78, 7.47, 12.42], [2.16, 12.22, 13.46], [2.94, 8.97, 13.43], [0.4, 12.22, 15.29], [4.61, 9.06, 15.42], [2.8, 7.45, 16.36], [2.23, 10.68, 16.36], [4.74, 7.38, 18.18], [0.3, 10.68, 18.2], [2.14, 9.01, 19.19], [2.89, 12.24, 19.14], [0.34, 8.94, 21.07], [4.73, 12.18, 21.07], [2.18, 7.31, 22.03], [2.9, 10.56, 22.04], [0.36, 7.24, 23.95], [4.73, 10.49, 23.95], [2.9, 8.84, 24.9], [2.2, 12.09, 24.9], [1.22, 0.96, 2.69], [3.9, 4.21, 2.69], [3.8, 0.42, 3.07], [1.32, 3.66, 3.08], [3.88, 5.94, 5.6], [1.25, 2.69, 5.6], [3.81, 2.11, 5.94], [1.33, 5.36, 5.94], [1.26, 4.39, 8.45], [3.89, 1.13, 8.49], [1.34, 0.55, 8.8], [3.82, 3.8, 8.79], [1.28, 6.06, 11.32], [3.92, 2.82, 11.24], [3.78, 5.51, 11.69], [1.34, 2.31, 11.71], [3.9, 0.52, 14.35], [3.9, 4.41, 14.34], [3.82, 5.49, 16.99], [1.21, 2.32, 17.03], [1.27, 6.07, 17.43], [3.76, 2.84, 17.42], [1.22, 0.55, 19.94], [3.84, 3.8, 19.95], [1.3, 4.39, 20.3], [3.77, 1.14, 20.28], [3.86, 2.11, 22.81], [1.23, 5.36, 22.81], [3.78, 5.94, 23.15], [1.3, 2.69, 23.14], [3.87, 0.42, 25.67], [1.24, 3.66, 25.67], [1.33, 0.96, 26.05], [3.77, 4.21, 26.06], [1.22, 7.46, 2.69], [3.9, 10.71, 2.69], [3.8, 6.91, 3.07], [1.32, 10.16, 3.07], [3.88, 12.44, 5.6], [1.25, 9.19, 5.59], [3.81, 8.6, 5.94], [1.34, 11.86, 5.93], [1.27, 10.89, 8.45], [3.9, 7.63, 8.47], [1.34, 7.05, 8.78], [3.82, 10.3, 8.8], [1.26, 12.6, 11.36], [3.9, 9.34, 11.33], [3.84, 11.99, 11.75], [1.37, 8.78, 11.65], [3.76, 7.02, 14.4], [1.28, 10.24, 14.37], [1.28, 7.62, 14.37], [3.76, 10.9, 14.4], [3.88, 12.01, 17.05], [1.18, 8.78, 17.1], [1.3, 12.6, 17.39], [3.75, 9.32, 17.51], [1.22, 7.05, 19.97], [3.84, 10.3, 19.96], [1.29, 10.89, 20.29], [3.77, 7.63, 20.26], [3.86, 8.61, 22.8], [1.22, 11.86, 22.82], [3.78, 12.44, 23.15], [1.3, 9.19, 23.16], [3.87, 6.91, 25.67], [1.24, 10.16, 25.67], [1.33, 7.46, 26.05], [3.77, 10.71, 26.06], [1.28, 1.32, 14.37]], "top_of_the_easiest_route_A": [[4.71, 0.76, 0.95], [0.4, 4.01, 0.95], [2.26, 5.54, 1.96], [2.85, 2.29, 1.96], [4.82, 2.29, 26.79], [0.29, 5.54, 26.79], [2.96, 0.76, 27.8], [2.15, 4.01, 27.8], [4.71, 7.26, 0.95], [0.4, 10.51, 0.95], [2.26, 12.04, 1.96], [2.85, 8.79, 1.96], [4.82, 8.79, 26.79], [0.29, 12.04, 26.79], [2.96, 7.26, 27.8], [2.15, 10.51, 27.8], [1.28, 5.98, 0.0], [3.83, 2.73, 0.0], [3.83, 5.33, 0.0], [1.28, 2.09, 0.0], [1.28, 12.48, 0.0], [3.83, 9.23, 0.0], [3.83, 11.83, 0.0], [1.28, 8.58, 0.0], [0.34, 5.59, 3.85], [4.75, 2.35, 3.83], [2.91, 4.02, 4.78], [2.19, 0.76, 4.78], [4.78, 4.07, 6.64], [0.35, 0.82, 6.66], [2.94, 5.64, 7.68], [2.14, 2.45, 7.68], [4.73, 5.68, 9.59], [0.46, 2.52, 9.61], [2.94, 4.22, 10.61], [2.27, 1.04, 10.64], [-0.32, 4.29, 12.56], [5.39, 1.0, 12.57], [2.18, 5.7, 13.57], [2.99, 2.55, 13.46], [0.38, 5.74, 15.38], [4.76, 2.48, 15.38], [2.91, 0.9, 16.35], [2.24, 4.15, 16.33], [4.76, 0.84, 18.25], [0.38, 4.09, 18.26], [2.21, 2.46, 19.2], [2.93, 5.71, 19.2], [0.38, 2.41, 21.1], [4.75, 5.66, 21.1], [2.2, 0.79, 22.07], [2.93, 4.04, 22.07], [0.37, 0.73, 23.97], [4.75, 3.98, 23.97], [2.9, 2.34, 24.92], [2.21, 5.59, 24.92], [0.34, 12.1, 3.83], [4.76, 8.84, 3.83], [2.94, 10.5, 4.77], [2.19, 7.25, 4.78], [4.79, 10.56, 6.71], [0.3, 7.33, 6.66], [2.9, 12.16, 7.67], [2.17, 8.87, 7.61], [4.54, 12.22, 9.54], [0.42, 8.91, 9.6], [2.28, 10.37, 10.5], [2.49, 7.68, 10.3], [0.06, 10.5, 12.43], [5.38, 7.42, 12.47], [2.16, 12.27, 13.4], [2.98, 9.04, 13.41], [0.43, 12.22, 15.38], [4.74, 8.97, 15.41], [2.91, 7.41, 16.42], [2.22, 10.64, 16.4], [4.78, 7.35, 18.26], [0.36, 10.6, 18.26], [2.2, 8.97, 19.22], [2.93, 12.21, 19.22], [0.37, 8.9, 21.11], [4.76, 12.15, 21.1], [2.2, 7.28, 22.07], [2.93, 10.53, 22.07], [0.38, 7.22, 23.97], [4.75, 10.47, 23.97], [2.91, 8.84, 24.92], [2.21, 12.08, 24.92], [1.22, 0.97, 2.67], [3.89, 4.22, 2.67], [3.8, 0.42, 3.06], [1.32, 3.67, 3.06], [3.87, 5.96, 5.57], [1.23, 2.7, 5.56], [3.76, 2.14, 5.92], [1.31, 5.38, 5.94], [1.23, 4.39, 8.54], [3.82, 1.13, 8.49], [1.27, 0.5, 8.71], [3.86, 3.69, 8.65], [3.2, 7.07, 12.23], [1.35, 2.86, 11.79], [3.86, 0.58, 14.3], [1.24, 3.79, 14.29], [1.33, 1.19, 14.55], [3.87, 4.41, 14.56], [3.9, 5.46, 17.11], [1.26, 2.22, 17.11], [1.32, 6.03, 17.48], [3.8, 2.79, 17.47], [1.25, 0.52, 20.0], [3.88, 3.77, 19.99], [1.33, 4.35, 20.34], [3.8, 1.11, 20.34], [3.88, 2.09, 22.84], [1.25, 5.34, 22.84], [3.8, 5.92, 23.18], [1.32, 2.68, 23.18], [3.87, 0.41, 25.68], [1.24, 3.66, 25.68], [1.34, 0.96, 26.07], [3.78, 4.21, 26.07], [1.22, 7.46, 2.68], [3.9, 10.71, 2.67], [3.79, 6.92, 3.06], [1.31, 10.16, 3.06], [3.86, 12.44, 5.58], [1.24, 9.2, 5.54], [3.8, 8.62, 5.92], [1.33, 11.86, 5.89], [1.24, 10.82, 8.41], [3.88, 7.59, 8.47], [1.23, 6.95, 8.64], [3.79, 10.19, 8.72], [1.19, 12.14, 11.28], [3.97, 9.12, 11.23], [3.72, 12.66, 11.73], [-1.16, 8.86, 11.36], [3.91, 7.06, 14.47], [1.3, 10.3, 14.33], [1.34, 7.7, 14.6], [3.79, 10.92, 14.62], [3.89, 11.95, 17.14], [1.24, 8.7, 17.15], [1.34, 12.54, 17.49], [3.82, 9.3, 17.51], [1.25, 7.01, 19.99], [3.89, 10.26, 20.0], [1.32, 10.85, 20.34], [3.8, 7.6, 20.33], [3.88, 8.58, 22.84], [1.24, 11.83, 22.84], [3.8, 12.42, 23.18], [1.32, 9.17, 23.18], [3.87, 6.91, 25.68], [1.24, 10.15, 25.68], [1.34, 7.46, 26.07], [3.78, 10.7, 26.07], [1.21, 5.67, 11.17]]}, "notes_on_the_results": {"doubts": ["For Mo in place of Ni, with one Ni vacancy, at the boundary: in this narrow cell it can travel through its periodic image, by a closed row of displaced atoms or by leaving a part of itself behind, which is no lone defect's route. Such forms, and the hops whose proposed paths do so, were set aside. "]}, "run_times": ["search for forms and paths on the learned potential PET-MAD, 2 runs (159 atoms): 3,848 to 5,453 s each on 16 vCPUs (AMD EPYC, Intel Xeon).", "r²SCAN relaxations of forms, paths and saddles in the DFT code, 29 runs (159 atoms): 19 to 345 s each on one H100.", "force constants on the learned potential PET-MAD, from which DFT's optimiser starts, 25 runs (159 atoms): 44 to 281 s each on 8 vCPUs (AMD EPYC, Intel Xeon).", "search for forms and paths on the learned potential PET-MAD, 19 runs (95 to 159 atoms): 2 to 2,288 s each on 8 vCPUs (AMD EPYC, Intel Xeon).", "r²SCAN single point, with a search for lower electronic states, in the DFT code, 11 runs (159 atoms): 48 to 62 s each on one H100.", "PBEsol stresses of the perfect crystal, for its lattice, in the DFT code (8 atoms): 54 s on 16 vCPUs (AMD EPYC).", "PBEsol single point, with a search for lower electronic states, in the DFT code, 4 runs (159 atoms): 22 to 32 s each on one H100.", "RPBE stresses of the perfect crystal, for its lattice, in the DFT code (8 atoms): 49 s on 16 vCPUs (AMD EPYC).", "RPBE single point, with a search for lower electronic states, in the DFT code, 5 runs (159 to 160 atoms): 20 to 27 s each on one H100.", "r²SCAN single point, with a search for lower electronic states, in the DFT code (160 atoms): 42 s on one H200.", "PBEsol single point, with a search for lower electronic states, in the DFT code (160 atoms): 29 s on one H200.", "r²SCAN relaxations of forms, paths and saddles in the DFT code, 10 runs (95 atoms): 354 to 626 s each on 8 vCPUs (AMD EPYC 9755).", "r²SCAN single point, with a search for lower electronic states, in the DFT code, 7 runs (95 to 96 atoms): 413 to 765 s each on 8 vCPUs (AMD EPYC, AMD EPYC 9755).", "PBEsol single point, with a search for lower electronic states, in the DFT code, 4 runs (95 to 96 atoms): 172 to 255 s each on 8 vCPUs (AMD EPYC, AMD EPYC 9755).", "RPBE single point, with a search for lower electronic states, in the DFT code, 4 runs (95 to 96 atoms): 156 to 285 s each on 8 vCPUs (AMD EPYC, AMD EPYC 9755)."]}